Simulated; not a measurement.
{"material": "amorphous Al₀.₈Er₀.₂O₁.₀₉N₀.₂₇ on Si₃Ge", "family": "amorphous insulators on silicon, germanium and other cubic channels", "design": {"channel": "Si3Ge", "host": "Al", "guest": "Er", "share": 0.2, "nitrogen": 0.2}, "what": "one periodic stack of amorphous Al₀.₈Er₀.₂O₁.₀₉N₀.₂₇ and Si₃Ge(001), with two interfaces", "formula": "Al47Er12Ge24N19O76Si64", "method": "A stack is periodic, with two abrupt interfaces on Si₃Ge(001), and has no native oxide, interlayer, hydrogen or fixed charge. The insulator has just enough extra anions to take the electrons of the faces' cut bonds. The channel is an unstrained, ordered cell of eight atoms, and not a random alloy. The insulator was melted and quenched between the faces by the learned potential PET-MAD, with every mass set to 25 u, under restraints that keep the channel whole, its back bonds free of anions, the anions apart and the film unpolarised. Then r²SCAN relaxed it for up to about eight steps at one k-point, with the channel's inner planes held, and lined up the two sides by the potentials at their atoms. The insulator's edges are medians over 6 cells of the glass alone, which PET-MAD quenched and r²SCAN relaxed. They are from PBE0 with 1/ε∞ of exact exchange, in one snapshot of PET-MAD's zero-point and 300 K vibrations. The channel's edges are HSE06's at r²SCAN's lattice, with the valence edge raised as spin–orbit coupling raises r²SCAN's. The code is our DFT code, but for the channel's lattice and spin–orbit shift and the glass's ε∞, which are VASP's.", "check_against_measurements": {"summary": "This method failed its check, against internal photoemission from one group on 12 channels and photoemission from seven groups on silicon. Between channels, a change in the insulator's conduction edge over the channel's valence edge was 0.68 eV off (root mean square), where 0.5 was allowed and predicting no change gives 0.70. A change of insulator was 0.69 eV off for electrons, against 0.64, and 0.87 for holes, against 0.92. Without silica, both were about twice as far off as predicting no change. Against internal photoemission, the conduction edges of insulators other than silica lay 0.5 eV too low on silicon, on average, and 0.5 eV too high on germanium. Barriers for holes were 0.7 eV too high on average, and Al₂O₃'s and HfO₂'s on silicon 0.9 to 2.3 eV too high. Nine of the alloy channels weren't compared, SiGe among them. The channel's gap, which the barrier for electrons subtracts, is unchecked, as are the density, the permittivity and the bonds.", "properties": {}}, "known_limit": "Where our DFT code holds a lanthanide's 4f shell in the core, it uses pslibrary's PAW files with an added f projector. That projector was set by agreement with VASP, so a repeat in VASP isn't wholly independent.", "caveats": ["The potential feels no long-range field, and it sets where the ions near the interface end up, and so the interface's dipole. Melting eight pairs again in r²SCAN moved their mean barriers by up to 0.7 eV, and the standard errors leave that out.", "A stack has a gap if r²SCAN gives it over 0.3 eV at its one k-point. The others are averaged in, and the mean is unsound if they are the majority.", "The learned potential treated Er as Y. DFT has Er with its 4f shell in the core, so the edges leave out any 4f levels.", "By our own rule, a cell is partly crystallised if its cations' strongest Bragg peak is over half a perfect crystal's. Glassy ones have 0.15 to 0.4 of it, and some lie between.", "The hybrid's gaps of these glasses can miss those of real films by about 2 eV either way. Silica's is 9.9 eV against a measured 8.9 (Afanas'ev and Stesmans, 2000)."], "against_photoemission": "This very pair wasn't compared. In the check's Al₂O₃ on Si, the insulator's conduction edge over the channel's valence edge is 1.37 eV below the median of 4 series of measurements (whose values span 0.6 eV), and the barrier for holes is 1.87 eV above the median of 6 series of measurements (whose values span 1.0 eV). Nitrogen moves the valence edge, and this design may miss by another amount.", "this_stack": {"electron_barrier_ev": null, "hole_barrier_ev": null, "r2scan_gap_at_one_k_point_ev": 0.299}, "mean_of_all_stacks": {"electron_barrier_ev": null, "hole_barrier_ev": null, "percent_with_a_gap": 80.0}, "partly_crystallised": false, "strongest_bragg_peak_of_the_cations": 0.193, "mean_atom_of_the_channel_faces": {"bonds_to_insulator_anions": 1.812, "bonds_to_insulator_cations": 0.188, "bonds_along_the_face": 0.125, "share_with_under_four_bonds": 0.062}, "largest_force_left_ev_angstrom": 0.069, "quench_ps": 13.8, "structure_from_learned_potential": {"lattice_angstrom": [[10.99, 0.0, 0.0], [0.0, 10.99, 0.0], [0.0, 0.0, 32.206]], "sites_fractional": [["Si", 0.0162, 0.0267, 0.4296], ["Si", 0.2195, 0.2374, 0.425], ["Si", 0.9924, 0.5156, 0.4397], ["Si", 0.2893, 0.803, 0.4312], ["Si", 0.5009, 0.0006, 0.4196], ["Si", 0.7064, 0.1969, 0.4354], ["Si", 0.5624, 0.5799, 0.4247], ["Si", 0.7238, 0.7322, 0.4241], ["Ge", 0.1068, 0.3852, 0.3874], ["Si", 0.3715, 0.1353, 0.3827], ["Ge", 0.1257, 0.8789, 0.3874], ["Si", 0.3804, 0.64, 0.3887], ["Ge", 0.6265, 0.3778, 0.3944], ["Si", 0.8659, 0.1264, 0.3876], ["Ge", 0.6268, 0.8745, 0.3793], ["Si", 0.8815, 0.6313, 0.3877], ["Si", 0.9928, 0.2512, 0.343], ["Ge", 0.2503, 0.0034, 0.3409], ["Si", 0.0025, 0.7515, 0.3432], ["Ge", 0.2512, 0.5039, 0.3452], ["Si", 0.5028, 0.2591, 0.3435], ["Ge", 0.756, 0.0032, 0.3399], ["Si", 0.4967, 0.75, 0.3397], ["Ge", 0.7554, 0.498, 0.3447], ["Si", 0.1236, 0.1264, 0.2986], ["Si", 0.3764, 0.3736, 0.2986], ["Si", 0.1236, 0.6264, 0.2986], ["Si", 0.3764, 0.8736, 0.2986], ["Si", 0.6236, 0.1264, 0.2986], ["Si", 0.8764, 0.3736, 0.2986], ["Si", 0.6236, 0.6264, 0.2986], ["Si", 0.8764, 0.8736, 0.2986], ["Si", 0.9986, 0.0014, 0.2569], ["Si", 0.2514, 0.2486, 0.2569], ["Si", 0.9986, 0.5014, 0.2569], ["Si", 0.2514, 0.7486, 0.2569], ["Si", 0.4986, 0.0014, 0.2569], ["Si", 0.7514, 0.2486, 0.2569], ["Si", 0.4986, 0.5014, 0.2569], ["Si", 0.7514, 0.7486, 0.2569], ["Ge", 0.1236, 0.3736, 0.2142], ["Si", 0.3764, 0.1264, 0.2142], ["Ge", 0.1236, 0.8736, 0.2142], ["Si", 0.3764, 0.6264, 0.2142], ["Ge", 0.6236, 0.3736, 0.2142], ["Si", 0.8764, 0.1264, 0.2142], ["Ge", 0.6236, 0.8736, 0.2142], ["Si", 0.8764, 0.6264, 0.2142], ["Si", 0.9986, 0.2486, 0.1706], ["Ge", 0.2514, 0.0014, 0.1706], ["Si", 0.9986, 0.7486, 0.1706], ["Ge", 0.2514, 0.5014, 0.1706], ["Si", 0.4986, 0.2486, 0.1706], ["Ge", 0.7514, 0.0014, 0.1706], ["Si", 0.4986, 0.7486, 0.1706], ["Ge", 0.7514, 0.5014, 0.1706], ["Si", 0.1236, 0.1264, 0.128], ["Si", 0.3764, 0.3736, 0.128], ["Si", 0.1236, 0.6264, 0.128], ["Si", 0.3764, 0.8736, 0.128], ["Si", 0.6236, 0.1264, 0.128], ["Si", 0.8764, 0.3736, 0.128], ["Si", 0.6236, 0.6264, 0.128], ["Si", 0.8764, 0.8736, 0.128], ["Si", 0.9992, 0.0016, 0.0859], ["Si", 0.2432, 0.2578, 0.0891], ["Si", 0.0008, 0.496, 0.0843], ["Si", 0.2568, 0.7427, 0.0874], ["Si", 0.5027, 0.9996, 0.0852], ["Si", 0.76, 0.2434, 0.0839], ["Si", 0.5027, 0.4982, 0.0855], ["Si", 0.7413, 0.7573, 0.088], ["Ge", 0.1262, 0.3648, 0.0383], ["Si", 0.3709, 0.1354, 0.0518], ["Ge", 0.1206, 0.8596, 0.0489], ["Si", 0.3817, 0.6254, 0.0427], ["Ge", 0.6219, 0.3574, 0.0426], ["Si", 0.8918, 0.1289, 0.0373], ["Ge", 0.6278, 0.8759, 0.0381], ["Si", 0.8642, 0.6282, 0.05], ["Si", 0.0513, 0.2058, 0.99], ["Ge", 0.2483, 0.0027, 0.0128], ["Si", 0.9766, 0.7517, 0.0074], ["Ge", 0.2784, 0.4799, 0.9986], ["Si", 0.4719, 0.2521, 0.0029], ["Ge", 0.7932, 0.9784, 0.9947], ["Si", 0.5185, 0.726, 0.9978], ["Ge", 0.7252, 0.5201, 0.0072], ["Al", 0.136, 0.6502, 0.94], ["Al", 0.1765, 0.18, 0.9212], ["O", 0.5459, 0.1985, 0.5432], ["O", 0.3807, 0.9849, 0.9023], ["N", 0.7832, 0.7213, 0.9126], ["O", 0.3438, 0.3399, 0.8362], ["N", 0.2668, 0.0417, 0.7293], ["Al", 0.3504, 0.8623, 0.9381], ["O", 0.9728, 0.0032, 0.4778], ["O", 0.2297, 0.8077, 0.4792], ["Er", 0.3499, 0.8795, 0.6147], ["O", 0.1578, 0.0919, 0.8754], ["Al", 0.607, 0.2609, 0.6395], ["O", 0.8215, 0.8828, 0.7634], ["O", 0.7743, 0.2241, 0.4786], ["Al", 0.5122, 0.5642, 0.8468], ["Al", 0.3609, 0.2281, 0.7954], ["N", 0.5249, 0.6934, 0.7257], ["O", 0.3259, 0.2349, 0.9158], ["Al", 0.1034, 0.3415, 0.6769], ["Al", 0.6465, 0.744, 0.6287], ["Al", 0.2321, 0.6437, 0.6296], ["O", 0.5383, 0.2038, 0.8842], ["O", 0.1737, 0.7679, 0.6004], ["O", 0.5363, 0.2338, 0.6858], ["Al", 0.7777, 0.5254, 0.8158], ["Al", 0.877, 0.3256, 0.5011], ["O", 0.7276, 0.3564, 0.6287], ["O", 0.6241, 0.5162, 0.8122], ["O", 0.1687, 0.5497, 0.8127], ["O", 0.2947, 0.7312, 0.6728], ["Al", 0.6258, 0.679, 0.9266], ["Al", 0.5981, 0.5577, 0.7013], ["Al", 0.3506, 0.9132, 0.4989], ["N", 0.5634, 0.9649, 0.7371], ["Er", 0.1197, 0.7027, 0.5317], ["O", 0.3709, 0.0735, 0.5051], ["O", 0.2742, 0.2788, 0.6768], ["Al", 0.1123, 0.8079, 0.881], ["O", 0.0178, 0.3329, 0.6284], ["Al", 0.8648, 0.3747, 0.7305], ["O", 0.3129, 0.2838, 0.5555], ["Er", 0.0424, 0.5837, 0.7573], ["O", 0.8888, 0.2049, 0.8545], ["N", 0.6193, 0.6168, 0.9803], ["Al", 0.704, 0.77, 0.8519], ["O", 0.4819, 0.4715, 0.8888], ["Al", 0.4278, 0.3285, 0.8827], ["N", 0.4109, 0.8964, 0.4454], ["O", 0.9771, 0.9515, 0.7136], ["N", 0.2276, 0.8298, 0.8435], ["O", 0.8267, 0.6759, 0.8313], ["O", 0.3574, 0.8324, 0.7692], ["O", 0.7622, 0.0086, 0.9405], ["Al", 0.3966, 0.9897, 0.7617], ["Al", 0.0267, 0.1024, 0.5194], ["O", 0.0226, 0.2582, 0.5101], ["O", 0.8877, 0.5678, 0.6279], ["N", 0.3748, 0.0715, 0.8116], ["Al", 0.4114, 0.3221, 0.703], ["Al", 0.4468, 0.1236, 0.9203], ["O", 0.377, 0.6118, 0.6064], ["O", 0.8369, 0.3651, 0.5515], ["O", 0.4091, 0.0565, 0.5901], ["Al", 0.3058, 0.1238, 0.5537], ["O", 0.3903, 0.3653, 0.9863], ["O", 0.9921, 0.9111, 0.8997], ["O", 0.5146, 0.1562, 0.9681], ["O", 0.1573, 0.0585, 0.5507], ["Er", 0.8085, 0.9026, 0.5214], ["O", 0.9269, 0.065, 0.6415], ["O", 0.0698, 0.7984, 0.7722], ["Er", 0.6332, 0.1747, 0.741], ["O", 0.7568, 0.784, 0.4694], ["O", 0.9715, 0.8193, 0.5505], ["Al", 0.8347, 0.881, 0.9142], ["Al", 0.9344, 0.116, 0.6939], ["Al", 0.9794, 0.9333, 0.7725], ["O", 0.324, 0.5397, 0.5147], ["Al", 0.2882, 0.9868, 0.8504], ["O", 0.2487, 0.3096, 0.466], ["O", 0.3673, 0.9288, 0.9868], ["N", 0.7427, 0.774, 0.6766], ["N", 0.1407, 0.0756, 0.9713], ["Al", 0.0668, 0.9282, 0.9499], ["O", 0.009, 0.4337, 0.7117], ["O", 0.6589, 0.131, 0.6144], ["O", 0.4843, 0.3234, 0.4744], ["N", 0.0426, 0.0712, 0.7927], ["O", 0.0548, 0.2667, 0.9435], ["Er", 0.8549, 0.2169, 0.6024], ["O", 0.4544, 0.2798, 0.7556], ["Al", 0.4987, 0.1757, 0.4907], ["Al", 0.8882, 0.6256, 0.8823], ["N", 0.9243, 0.8741, 0.9788], ["N", 0.5411, 0.469, 0.5495], ["O", 0.6139, 0.8119, 0.8067], ["Er", 0.0393, 0.9518, 0.5994], ["O", 0.2408, 0.6475, 0.7455], ["O", 0.2051, 0.9936, 0.6453], ["O", 0.0827, 0.5303, 0.5651], ["Al", 0.4688, 0.328, 0.5647], ["O", 0.6414, 0.9528, 0.5487], ["Al", 0.4927, 0.742, 0.7791], ["O", 0.0809, 0.3173, 0.8447], ["Er", 0.7156, 0.1125, 0.8656], ["O", 0.8538, 0.4732, 0.8675], ["Al", 0.5702, 0.067, 0.5751], ["O", 0.8889, 0.4374, 0.4627], ["O", 0.5279, 0.8427, 0.646], ["O", 0.0446, 0.6592, 0.8925], ["O", 0.4851, 0.7673, 0.9482], ["O", 0.2422, 0.5383, 0.9496], ["O", 0.6078, 0.5855, 0.6445], ["N", 0.1885, 0.8134, 0.9354], ["O", 0.1499, 0.5206, 0.6487], ["O", 0.5307, 0.5881, 0.4744], ["N", 0.8855, 0.4314, 0.7864], ["O", 0.9131, 0.0659, 0.5562], ["Al", 0.1421, 0.1463, 0.7542], ["Er", 0.4846, 0.666, 0.5436], ["Al", 0.6758, 0.9377, 0.7799], ["Al", 0.4656, 0.5029, 0.6333], ["O", 0.1294, 0.1217, 0.4368], ["O", 0.0331, 0.642, 0.9805], ["Al", 0.5818, 0.8377, 0.699], ["Er", 0.7276, 0.4988, 0.5824], ["O", 0.4103, 0.6423, 0.8128], ["O", 0.6618, 0.7034, 0.5769], ["O", 0.6852, 0.0836, 0.8017], ["Al", 0.2208, 0.1186, 0.6805], ["Al", 0.2577, 0.7058, 0.8034], ["Er", 0.1774, 0.4036, 0.519], ["Al", 0.9254, 0.3577, 0.8375], ["Al", 0.3667, 0.6315, 0.7108], ["O", 0.5781, 0.6883, 0.8749], ["O", 0.7546, 0.509, 0.7097], ["Al", 0.0416, 0.1509, 0.8409], ["O", 0.2124, 0.2804, 0.7769], ["O", 0.4807, 0.3472, 0.6188], ["N", 0.8153, 0.2199, 0.7157], ["Er", 0.1878, 0.8492, 0.7182], ["N", 0.4383, 0.4862, 0.6916], ["O", 0.7555, 0.9187, 0.8656], ["O", 0.0814, 0.5718, 0.4748], ["Al", 0.839, 0.6165, 0.6768], ["Al", 0.1993, 0.3937, 0.8181], ["N", 0.5897, 0.0974, 0.4494], ["Al", 0.0251, 0.4895, 0.614], ["O", 0.9491, 0.6941, 0.7079], ["Al", 0.8638, 0.8322, 0.7109], ["Al", 0.4589, 0.4605, 0.4975], ["N", 0.0801, 0.1877, 0.7023], ["O", 0.3713, 0.834, 0.5457]]}, "structure_after_r2scan": {"lattice_angstrom": [[10.99, 0.0, 0.0], [0.0, 10.99, 0.0], [0.0, 0.0, 32.206]], "sites_fractional": [["Si", 0.0204, 0.0274, 0.428], ["Si", 0.2251, 0.2373, 0.4251], ["Si", 0.9942, 0.5109, 0.4392], ["Si", 0.2911, 0.7965, 0.4309], ["Si", 0.5035, 0.9946, 0.4192], ["Si", 0.7102, 0.1941, 0.4347], ["Si", 0.5656, 0.5763, 0.4245], ["Si", 0.7275, 0.7286, 0.4241], ["Ge", 0.1106, 0.3857, 0.3858], ["Si", 0.3739, 0.1347, 0.3819], ["Ge", 0.1272, 0.8751, 0.3877], ["Si", 0.3831, 0.6356, 0.3883], ["Ge", 0.6269, 0.3753, 0.3946], ["Si", 0.8684, 0.1257, 0.3869], ["Ge", 0.6314, 0.8695, 0.3779], ["Si", 0.8836, 0.6282, 0.3864], ["Si", 0.9941, 0.2512, 0.3428], ["Ge", 0.2504, 0.0024, 0.3414], ["Si", 0.0031, 0.7507, 0.343], ["Ge", 0.2537, 0.5047, 0.3443], ["Si", 0.5043, 0.2592, 0.3435], ["Ge", 0.7566, 0.0042, 0.3396], ["Si", 0.4956, 0.7486, 0.3396], ["Ge", 0.7544, 0.4962, 0.3444], ["Si", 0.1236, 0.1264, 0.2986], ["Si", 0.3764, 0.3736, 0.2986], ["Si", 0.1236, 0.6264, 0.2986], ["Si", 0.3764, 0.8736, 0.2986], ["Si", 0.6236, 0.1264, 0.2986], ["Si", 0.8764, 0.3736, 0.2986], ["Si", 0.6236, 0.6264, 0.2986], ["Si", 0.8764, 0.8736, 0.2986], ["Si", 0.9986, 0.0014, 0.2569], ["Si", 0.2514, 0.2486, 0.2569], ["Si", 0.9986, 0.5014, 0.2569], ["Si", 0.2514, 0.7486, 0.2569], ["Si", 0.4986, 0.0014, 0.2569], ["Si", 0.7514, 0.2486, 0.2569], ["Si", 0.4986, 0.5014, 0.2569], ["Si", 0.7514, 0.7486, 0.2569], ["Ge", 0.1236, 0.3736, 0.2142], ["Si", 0.3764, 0.1264, 0.2142], ["Ge", 0.1236, 0.8736, 0.2142], ["Si", 0.3764, 0.6264, 0.2142], ["Ge", 0.6236, 0.3736, 0.2142], ["Si", 0.8764, 0.1264, 0.2142], ["Ge", 0.6236, 0.8736, 0.2142], ["Si", 0.8764, 0.6264, 0.2142], ["Si", 0.9986, 0.2486, 0.1706], ["Ge", 0.2514, 0.0014, 0.1706], ["Si", 0.9986, 0.7486, 0.1706], ["Ge", 0.2514, 0.5014, 0.1706], ["Si", 0.4986, 0.2486, 0.1706], ["Ge", 0.7514, 0.0014, 0.1706], ["Si", 0.4986, 0.7486, 0.1706], ["Ge", 0.7514, 0.5014, 0.1706], ["Si", 0.1236, 0.1264, 0.128], ["Si", 0.3764, 0.3736, 0.128], ["Si", 0.1236, 0.6264, 0.128], ["Si", 0.3764, 0.8736, 0.128], ["Si", 0.6236, 0.1264, 0.128], ["Si", 0.8764, 0.3736, 0.128], ["Si", 0.6236, 0.6264, 0.128], ["Si", 0.8764, 0.8736, 0.128], ["Si", 0.9993, 1.0, 0.0853], ["Si", 0.2434, 0.2568, 0.0884], ["Si", 0.0013, 0.4937, 0.0843], ["Si", 0.2558, 0.7428, 0.0872], ["Si", 0.5018, 0.9991, 0.0848], ["Si", 0.7598, 0.2425, 0.0838], ["Si", 0.5027, 0.4983, 0.0847], ["Si", 0.7386, 0.7585, 0.0876], ["Ge", 0.1231, 0.361, 0.0367], ["Si", 0.367, 0.131, 0.0506], ["Ge", 0.1177, 0.856, 0.0475], ["Si", 0.377, 0.6227, 0.0419], ["Ge", 0.6195, 0.3497, 0.0411], ["Si", 0.8876, 0.124, 0.0362], ["Ge", 0.622, 0.8745, 0.0365], ["Si", 0.8639, 0.627, 0.0512], ["Si", 0.0448, 0.2003, 0.9885], ["Ge", 0.2436, 0.9995, 0.0109], ["Si", 0.9719, 0.7468, 0.0065], ["Ge", 0.2757, 0.4761, 0.9975], ["Si", 0.465, 0.247, 0.001], ["Ge", 0.7875, 0.9738, 0.9935], ["Si", 0.5134, 0.7224, 0.9973], ["Ge", 0.713, 0.5253, 0.0123], ["Al", 0.1283, 0.6421, 0.9391], ["Al", 0.1672, 0.1716, 0.919], ["O", 0.5479, 0.1889, 0.5418], ["O", 0.373, 0.9742, 0.8999], ["N", 0.7732, 0.713, 0.9105], ["O", 0.3338, 0.3263, 0.8341], ["N", 0.2577, 0.0244, 0.726], ["Al", 0.3423, 0.854, 0.9364], ["O", 0.9776, 0.0037, 0.4762], ["O", 0.2338, 0.7995, 0.4792], ["Er", 0.3466, 0.8736, 0.6126], ["O", 0.1477, 0.0809, 0.8738], ["Al", 0.6067, 0.2492, 0.639], ["O", 0.8116, 0.8703, 0.7616], ["O", 0.7774, 0.2186, 0.4781], ["Al", 0.5032, 0.5538, 0.8456], ["Al", 0.3523, 0.2139, 0.7937], ["N", 0.5147, 0.6801, 0.7244], ["O", 0.3177, 0.2237, 0.9141], ["Al", 0.0941, 0.3248, 0.676], ["Al", 0.6371, 0.7279, 0.6279], ["Al", 0.2274, 0.6372, 0.6271], ["O", 0.5294, 0.1907, 0.8816], ["O", 0.1763, 0.7614, 0.596], ["O", 0.5296, 0.2198, 0.6841], ["Al", 0.7707, 0.5156, 0.8143], ["Al", 0.8798, 0.3218, 0.5007], ["O", 0.726, 0.3451, 0.6271], ["O", 0.6166, 0.5098, 0.8109], ["O", 0.1583, 0.5352, 0.8102], ["O", 0.2868, 0.7234, 0.671], ["Al", 0.6166, 0.6715, 0.9256], ["Al", 0.5894, 0.5441, 0.701], ["Al", 0.3566, 0.9033, 0.4986], ["N", 0.5547, 0.9525, 0.7349], ["Er", 0.1138, 0.6976, 0.5309], ["O", 0.3745, 0.0652, 0.5031], ["O", 0.2653, 0.2664, 0.6756], ["Al", 0.1032, 0.7986, 0.88], ["O", 0.0143, 0.3239, 0.6262], ["Al", 0.8555, 0.3594, 0.7293], ["O", 0.3146, 0.2749, 0.5535], ["Er", 0.035, 0.5701, 0.755], ["O", 0.8776, 0.1913, 0.8523], ["N", 0.6148, 0.6129, 0.9799], ["Al", 0.6943, 0.7592, 0.8508], ["O", 0.4736, 0.4581, 0.8868], ["Al", 0.4187, 0.3156, 0.8804], ["N", 0.4123, 0.8908, 0.4437], ["O", 0.9686, 0.9348, 0.7113], ["N", 0.218, 0.8169, 0.8421], ["O", 0.8178, 0.6659, 0.8303], ["O", 0.3462, 0.818, 0.7666], ["O", 0.7537, 0.0003, 0.9393], ["Al", 0.387, 0.9758, 0.7593], ["Al", 0.0318, 0.1019, 0.5182], ["O", 0.0276, 0.2572, 0.5079], ["O", 0.8807, 0.5572, 0.6261], ["N", 0.3632, 0.0567, 0.8089], ["Al", 0.4037, 0.3073, 0.7017], ["Al", 0.4391, 0.1126, 0.9186], ["O", 0.3714, 0.5949, 0.6049], ["O", 0.8391, 0.3601, 0.551], ["O", 0.413, 0.045, 0.5877], ["Al", 0.3092, 0.1145, 0.5521], ["O", 0.3877, 0.3624, 0.9843], ["O", 0.9828, 0.902, 0.8986], ["O", 0.508, 0.1526, 0.9658], ["O", 0.1604, 0.0514, 0.5482], ["Er", 0.8172, 0.9073, 0.5184], ["O", 0.9235, 0.055, 0.6386], ["O", 0.0597, 0.7817, 0.7703], ["Er", 0.6245, 0.1578, 0.7385], ["O", 0.7661, 0.7861, 0.4678], ["O", 0.9709, 0.8174, 0.5481], ["Al", 0.8252, 0.8728, 0.9129], ["Al", 0.9256, 0.0996, 0.6919], ["Al", 0.9702, 0.918, 0.7708], ["O", 0.3279, 0.5268, 0.5133], ["Al", 0.279, 0.9736, 0.8483], ["O", 0.2504, 0.3132, 0.4653], ["O", 0.3617, 0.9281, 0.9838], ["N", 0.7324, 0.7583, 0.6757], ["N", 0.1331, 0.0698, 0.9699], ["Al", 0.0585, 0.9211, 0.9487], ["O", 0.0011, 0.4189, 0.7103], ["O", 0.6602, 0.1209, 0.6133], ["O", 0.488, 0.3133, 0.4708], ["N", 0.0341, 0.0561, 0.7905], ["O", 0.0477, 0.2612, 0.942], ["Er", 0.8538, 0.2098, 0.6015], ["O", 0.4483, 0.262, 0.7539], ["Al", 0.5027, 0.1675, 0.4895], ["Al", 0.8793, 0.6156, 0.8811], ["N", 0.917, 0.8675, 0.9779], ["N", 0.5439, 0.4547, 0.5469], ["O", 0.6037, 0.7995, 0.8052], ["Er", 0.0392, 0.9492, 0.5969], ["O", 0.2293, 0.6335, 0.7431], ["O", 0.2015, 0.9908, 0.6389], ["O", 0.0812, 0.5253, 0.5632], ["Al", 0.4708, 0.3174, 0.5638], ["O", 0.6511, 0.949, 0.5456], ["Al", 0.4821, 0.7288, 0.7778], ["O", 0.0706, 0.3028, 0.8421], ["Er", 0.7051, 0.1009, 0.8627], ["O", 0.8464, 0.4627, 0.8661], ["Al", 0.5747, 0.0566, 0.5735], ["O", 0.8901, 0.4306, 0.4607], ["O", 0.5185, 0.8282, 0.6444], ["O", 0.0357, 0.6498, 0.8917], ["O", 0.4775, 0.7597, 0.9476], ["O", 0.2366, 0.5319, 0.9483], ["O", 0.5998, 0.5698, 0.6441], ["N", 0.1799, 0.8059, 0.9343], ["O", 0.1416, 0.5184, 0.6465], ["O", 0.5313, 0.5815, 0.4737], ["N", 0.8757, 0.4183, 0.7849], ["O", 0.9175, 0.0656, 0.5542], ["Al", 0.1344, 0.1297, 0.7521], ["Er", 0.4763, 0.6481, 0.5448], ["Al", 0.6657, 0.9248, 0.7783], ["Al", 0.4579, 0.4884, 0.6336], ["O", 0.1335, 0.1227, 0.4342], ["O", 0.0258, 0.636, 0.9796], ["Al", 0.5732, 0.8231, 0.6976], ["Er", 0.722, 0.487, 0.5819], ["O", 0.3994, 0.6295, 0.8114], ["O", 0.6505, 0.6858, 0.5764], ["O", 0.6739, 0.0712, 0.7998], ["Al", 0.2126, 0.1052, 0.6779], ["Al", 0.2459, 0.6913, 0.8025], ["Er", 0.1816, 0.3987, 0.5202], ["Al", 0.9154, 0.3452, 0.8361], ["Al", 0.3567, 0.6188, 0.7091], ["O", 0.5671, 0.6785, 0.8739], ["O", 0.7454, 0.4934, 0.7083], ["Al", 0.0308, 0.1364, 0.8387], ["O", 0.2042, 0.2653, 0.7743], ["O", 0.4799, 0.3356, 0.6177], ["N", 0.8058, 0.2044, 0.7136], ["Er", 0.1805, 0.8325, 0.7186], ["N", 0.4298, 0.4723, 0.6911], ["O", 0.7444, 0.9095, 0.8641], ["O", 0.082, 0.5684, 0.4741], ["Al", 0.8297, 0.6008, 0.6755], ["Al", 0.1891, 0.3789, 0.8156], ["N", 0.5943, 0.0915, 0.4472], ["Al", 0.02, 0.4816, 0.6122], ["O", 0.9386, 0.6772, 0.7069], ["Al", 0.8545, 0.8158, 0.7097], ["Al", 0.4632, 0.4488, 0.4957], ["N", 0.0714, 0.1715, 0.7003], ["O", 0.3804, 0.8257, 0.5451]]}, "definitions": "The barrier for holes is the channel's valence edge less the insulator's, and that for electrons is the insulator's conduction edge less the channel's. By our own rule, the glass's valence edge passes over one filled level for every 20 anions, which in oxides usually puts it 0.2 to 0.7 eV under the highest, and with nitrogen can put it further. Its conduction edge passes over up to as many empty levels that are spread over fewer than ten atoms.", "notes_on_the_results": {"why_null": "On silicon, melts by this potential put the conduction edges of Al₂O₃, AlN and ZrO₂ 0.9 to 1.7 eV below those from internal photoemission. Si₃Ge wasn't compared, but its faces are mostly silicon, so its barriers are left null too where the cations are mostly Al or mostly Zr."}, "run_times": ["r²SCAN and HSE06 on the channel's crystal in our DFT code (8 atoms): 120 s on 16 vCPUs (Intel Xeon).", "melt, quench and vibrations of the glass with PET-MAD, 6 runs (118 atoms): 1,490 to 2,742 s each on 4 vCPUs (AMD EPYC, Intel Xeon).", "r²SCAN relaxation of the glass in our DFT code, 6 runs (118 atoms): 100 to 1,030 s each on 16 vCPUs (AMD EPYC, Intel Xeon).", "levels of the glass in our DFT code, once with HSE06 and twice with dielectric-dependent PBE0, 6 runs (118 atoms): 161 to 964 s each on 16 vCPUs (AMD EPYC, Intel Xeon).", "melt and quench of the insulator on the channel with PET-MAD, 10 runs (242 atoms): 845 to 1,918 s each on 16 vCPUs (AMD EPYC, Intel Xeon).", "r²SCAN relaxation of the stack in our DFT code, 10 runs (242 atoms): 141 to 527 s each on 16 vCPUs (AMD EPYC, Intel Xeon)."]}